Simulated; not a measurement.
{"formula": "Ba2Mg4GaGe3", "space_group": "P-4m2", "property": "Bader charges", "method": {"name": "r²SCAN, with Bader's analysis of the density", "program": "our DFT code", "known_error": "In our tests on over 100 crystals, our DFT code's and VASP's mean charges of an element differed by 0.01 e in the median, and by about 0.3 e at most, in perchlorates, where our DFT code's match a calculation with all the electrons."}, "notes": ["Sites are numbered by element in the order of the structure's list, and are given only where an element's atoms differ by 0.05 e or more.", "A Bader charge is not an oxidation state: in a salt it's usually smaller, and in an alloy it also counts how the atoms share the space.", "Our own script averages the atoms' charges, and gives any maximum of the density on a bond between two like atoms of a non-metal or metalloid to those atoms.", "Electrons between the atoms, as in an electride, count as an atom's unless the density has a maximum there."], "structure": {"cell": {"a": 4.668, "c": 11.463}, "sites": [["Ba", "2g", 0, 0.5, 0.2504], ["Mg", "1a", 0, 0, 0], ["Mg", "1b", 0.5, 0.5, 0], ["Mg", "2g", 0, 0.5, 0.6303], ["Ga", "1c", 0.5, 0.5, 0.5], ["Ge", "1d", 0, 0, 0.5], ["Ge", "2g", 0, 0.5, 0.8668]], "relaxed_in": "r²SCAN", "starting_structure": "a calculated one from the Alexandria database"}, "values": {"mean_charges_e": {"Ba": 1.19, "Mg": 1.47, "Ga": -1.27, "Ge": -2.33}, "charges_of_unlike_sites_e": {"Mg1": 1.49, "Mg2": 1.49, "Mg3": 1.44, "Ge1": -1.73, "Ge2": -2.63}, "mean_basin_volumes_Å3": {"Ba": 28.4, "Mg": 7.8, "Ga": 33.3, "Ge": 42.8}}, "ground_state": {"method": "r²SCAN", "program": "our DFT code", "energy_above_hull_meV_per_atom": 41, "magnetic_order": "none"}, "run_times": {"this_property": ["Our DFT code, r²SCAN single point with Bader charges (10 atoms, 384 k-points): 30 s on 4 vCPUs (AMD EPYC)."]}}